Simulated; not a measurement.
{"formula": "Ca4Ti3O10", "space_group": "Pbca", "property": "dielectric response", "method": {"name": "r²SCAN perturbation theory, at 0 K", "program": "dft", "known_error": "In our tests against measurements, in r²SCAN, electronic permittivities over 5, in transition metals' compounds, were typically 16% too high (12 crystals), and static ones over 40 were from 6 to 130% too high, the largest worst (8, mostly measured at room temperature)."}, "notes": ["The indices and the reflectance, at normal incidence, hold well below the gap and above the vibrations, and the polarisability is by Clausius and Mossotti's relation. A single permittivity is a mean over directions, and the single index and the reflectance follow from the mean electronic permittivity. The principal indices are listed lowest first, and the birefringence is their spread.", "Tensors have x along a and y in the plane of a and b, and a Born tensor is that of the atom at its site's listed position, with a row for each direction of the field. An element's sites are numbered in the structure's order.", "The listed frequencies are harmonic, at Γ and transverse, with each degenerate set given once. Stability away from Γ wasn't calculated.", "The remaining notes are on the crystal's structure and ground state.", "The gap in r²SCAN is typically 20 to 30% too narrow, by our tests."], "structure": {"cell": {"a": 5.392, "b": 5.453, "c": 27.007}, "sites": [["Ca", "8c", 0.0056, 0.0391, 0.4304], ["Ca", "8c", 0.0073, 0.5408, 0.7949], ["Ti", "4a", 0, 0, 0], ["Ti", "8c", 0.0005, 0.0082, 0.8578], ["O", "8c", 0.0644, 0.5193, 0.2877], ["O", "8c", 0.0736, 0.5175, 0.5704], ["O", "8c", 0.2104, 0.7125, 0.1512], ["O", "8c", 0.2107, 0.7081, 0.8692], ["O", "8c", 0.2093, 0.7095, 0.9891]], "relaxed_in": "r²SCAN", "starting_structure": "a calculated one from the Materials Project"}, "values": {"static_permittivity": 195, "electronic_permittivity": 5.07, "ionic_permittivity": 190, "refractive_index": 2.25, "principal_refractive_indices": [2.23, 2.262, 2.265], "birefringence": 0.035, "reflectance_below_the_gap": 0.148, "electronic_polarisability_Å3_per_formula_unit": 27.3, "static_permittivity_tensor": [[331, 0, 0], [0, 220, 0], [0, 0, 33.9]], "electronic_permittivity_tensor": [[5.13, 0, 0], [0, 5.12, 0], [0, 0, 4.97]], "born_charges_e": [{"site": "Ca1", "mean": 2.35, "tensor": [[2.47, -0.16, -0.02], [-0.15, 2.41, -0.06], [-0.01, 0, 2.16]]}, {"site": "Ca2", "mean": 2.52, "tensor": [[2.34, 0.03, -0.01], [0.11, 2.29, -0.07], [0.15, 0.1, 2.94]]}, {"site": "Ti1", "mean": 6.53, "tensor": [[6.73, -0.58, -0.7], [0.43, 6.77, -0.09], [0.59, -0.16, 6.09]]}, {"site": "Ti2", "mean": 6.36, "tensor": [[6.61, -0.53, 0.48], [0.39, 6.52, 0.11], [-0.53, 0.2, 5.96]]}, {"site": "O1", "mean": -2.72, "tensor": [[-2.03, 0, 0.22], [0.07, -1.94, 0.05], [0.17, 0.09, -4.18]]}, {"site": "O2", "mean": -2.9, "tensor": [[-2.04, -0.02, -0.01], [0.14, -1.85, -0.06], [-0.01, -0.05, -4.8]]}, {"site": "O3", "mean": -2.98, "tensor": [[-3.61, 1.67, -0.03], [1.66, -3.66, 0.11], [-0.01, 0.11, -1.68]]}, {"site": "O4", "mean": -2.91, "tensor": [[-3.52, 1.5, 0.06], [1.57, -3.47, 0.01], [-0.01, -0.01, -1.75]]}, {"site": "O5", "mean": -2.99, "tensor": [[-3.59, 1.63, 0.01], [1.69, -3.67, -0.07], [0, -0.07, -1.7]]}], "infrared_active_frequencies_cm-1": [47, 53, 63, 75, 94, 112, 116, 126, 145, 145, 158, 158, 159, 164, 169, 174, 177, 183, 185, 193, 196, 208, 209, 213, 217, 219, 226, 229, 238, 248, 251, 260, 261, 269, 274, 276, 277, 277, 292, 298, 307, 312, 316, 318, 328, 329, 337, 344, 370, 400, 411, 416, 421, 433, 446, 450, 460, 474, 480, 480, 485, 487, 499, 499, 517, 517, 518, 521, 524, 535, 540, 544, 550, 554, 663, 735, 769, 801], "permittivity_that_each_adds": [0.01, 84.7, 44.5, 0.03, 0.19, 13.0, 17.8, 0.05, 4.75, 0.79, 0.03, 1.32, 2.77, 0.1, 0.25, 5.59, 0.5, 0.02, 0.01, 0.93, 0.85, 1.71, 0.37, 0.12, 0.01, 0.0, 0.04, 1.12, 0.01, 0.26, 0.18, 0.55, 0.06, 2.48, 0.1, 0.06, 0.39, 0.03, 0.0, 0.02, 0.13, 0.23, 1.19, 0.01, 0.97, 0.04, 0.01, 0.29, 0.09, 0.17, 0.01, 0.01, 0.19, 0.0, 0.0, 0.0, 0.0, 0.01, 0.02, 0.01, 0.01, 0.0, 0.0, 0.0, 0.22, 0.0, 0.22, 0.1, 0.0, 0.04, 0.01, 0.3, 0.1, 0.0, 0.0, 0.01, 0.0, 0.0], "other_optical_frequencies_cm-1": [44, 62, 65, 69, 94, 94, 111, 113, 133, 133, 141, 142, 145, 148, 157, 158, 160, 168, 170, 170, 171, 172, 174, 175, 180, 182, 183, 185, 190, 190, 191, 194, 198, 203, 211, 215, 218, 219, 223, 225, 227, 230, 237, 237, 240, 243, 243, 244, 245, 248, 252, 262, 267, 270, 276, 278, 289, 298, 303, 304, 305, 314, 315, 316, 321, 323, 325, 335, 337, 338, 339, 345, 356, 359, 369, 383, 386, 387, 389, 401, 415, 436, 442, 443, 449, 451, 452, 461, 465, 471, 471, 471, 472, 473, 478, 483, 491, 492, 493, 496, 500, 503, 507, 516, 519, 519, 521, 521, 523, 536, 539, 543, 550, 553, 659, 717, 751, 756, 785, 785, 801, 807, 807], "highest_polar_longitudinal_frequency_cm-1": 801}, "ground_state": {"method": "r²SCAN", "program": "dft", "energy_above_hull_meV_per_atom": 7, "magnetic_order": "none"}, "notes_on_the_results": {"notes": ["Of the 190 that the ions add to the mean permittivity, 84.7 comes from the vibration at 53 cm⁻¹ (kinetic energy 73% Ti and 18% O), 44.5 from that at 63 cm⁻¹ (69% Ti, 16% O and 15% Ca) and 17.8 from that at 116 cm⁻¹ (41% Ca, 37% O and 21% Ti). The polar vibrations' mean frequency, weighted by what each adds and taken over inverse squares, is 65 cm⁻¹.", "The lowest optical vibration's kinetic energy is 74% Ti and 23% Ca, and the highest one's 100% O.", "The structure's symmetry forbids piezoelectricity."]}, "run_times": {"this_property": ["r²SCAN DFPT Γ-point phonons, permittivity and Born charges with their ground state (68 atoms, 25 k-points, 25-point k-mesh for the density and further k-points of its own for the field's response): 9.7 min on 16 vCPUs (AMD EPYC)."]}}